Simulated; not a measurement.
{"formula": "NdCu2In", "space_group": "Fm-3m", "property": "orbital make-up of the electronic states", "method": {"name": "r²SCAN, with Löwdin's projections of the states", "program": "our DFT code", "known_error": "In our tests on 61 crystals, our DFT code and VASP agreed within 0.05 eV on a centre and 1 point on a share nine times in ten, but another choice of orbitals often changes a share by 10 to 60% of itself, and typically moves a centre by 0.1 eV, or by 0.3 for an early metal's d and 0.7 for a metal's p."}, "notes": ["Our DFT code projects the states on free atoms' orbitals, made orthogonal by Löwdin's method, and our own script averages over energy, so counts and shares are approximate.", "A shell's centre is the mean energy of the middle 80% of its filled states, over all its element's atoms, and its marks are the means around their 10% and 90% points. Its count includes its share of the bonds, so a formally empty shell has one too.", "Energies are from the Fermi level, and states are counted down to −12 eV, or −17 for Nd 5d, In 5s and In 5p. A shell may have gaps between its marks, so its centre is a mean and needn't be a level. Weight in a distant band can pull a mark far out, and the centre too.", "Densities of states are of both spins, and are converged to about 5%, except beside narrow peaks and in dips. Those at the Fermi level are averaged over about 0.1 eV, so beside a steep edge they take in its tail.", "The rest of the states lies in shells that aren't named, such as most elements' outer s, or in no orbital, as between the atoms. Most metals' empty p shells aren't projected on, so their neighbours' counts and shares take in part of that weight.", "The d shell of Nd is wide enough to take in part of the neighbours' states, so its weight in the filled states and at the Fermi level can be too high.", "These states are calculated without spin–orbit coupling, which would split In 5p.", "The remaining notes are on the crystal's structure and ground state.", "Nd is calculated as trivalent, with its 4f electrons held in the core, so their moment and levels are left out. Its PAW file is pslibrary's, regenerated with an added f projector that was set by agreement with VASP."], "structure": {"cell": {"a": 6.735}, "sites": [["Nd", "4a", 0, 0, 0], ["Cu", "8c", 0.25, 0.25, 0.25], ["In", "4b", 0.5, 0.5, 0.5]], "relaxed_in": "r²SCAN", "starting_structure": "a measured one from the Crystallography Open Database"}, "values": {"filled_shells": {"Nd 5d": {"electrons_per_atom": 2.7, "centre_eV": -2.17, "lower_mark_eV": -5.1, "upper_mark_eV": -0.3}, "Cu 3d": {"electrons_per_atom": 9.7, "centre_eV": -2.8, "lower_mark_eV": -3.4, "upper_mark_eV": -2.1}, "In 5s": {"electrons_per_atom": 1.2, "centre_eV": -5.79, "lower_mark_eV": -7.1, "upper_mark_eV": -2.0}, "In 5p": {"electrons_per_atom": 2.5, "centre_eV": -2.23, "lower_mark_eV": -4.4, "upper_mark_eV": -0.4}}, "states_at_the_fermi_level_per_eV_per_atom": 0.32, "mean_states_per_eV_per_atom_in_ranges_from_the_fermi_level": {"−1.5 to 0 eV": 0.54, "−0.3 to 0 eV": 0.44, "0 to 0.3 eV": 0.25, "0 to 1.5 eV": 0.25}, "shares_at_the_fermi_level_percent": {"Nd 5d": 45, "In 5p": 30, "Cu 3d": 13, "In 5s": 1, "the rest": 10}, "states_at_the_fermi_level_per_eV_per_atom_of_its_element": {"Nd 5d": 0.58, "Cu 3d": 0.086, "In 5s": 0.011, "In 5p": 0.38}}, "ground_state": {"method": "r²SCAN", "program": "our DFT code", "energy_above_hull_meV_per_atom": 35, "magnetic_order_without_4f_moments": "none"}, "notes_on_the_results": {"notes": ["Within 1.5 eV of the Fermi level the density of states, per eV and atom and averaged over about 0.1 eV, is highest (1.02) at −0.50 eV. It stays above half of that from −0.72 to −0.23 eV. Within 1.5 eV of the Fermi level it is lowest (0.19) at +0.45 eV."]}, "run_times": {"this_property": ["Our DFT code, r²SCAN single point with density of states (4 atoms, 9×9×9 k-mesh, 17×17×17 k-mesh for the density of states): 15 s on 4 vCPUs (AMD EPYC)."]}}